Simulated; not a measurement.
{"formula": "CsNaNpBr6", "space_group": "P-31c", "property": "refractive index and optical absorption", "method": {"name": "r²SCAN+rVV10 by independent particles, moved to HSE06's gap, without excitons, local fields, phonons or spin–orbit coupling", "program": "dft", "known_error": "We have no test on magnets, and in our tests on 54 other crystals with direct gaps over 1.2 eV, it missed the refractive index measured below the gap by 3% on average."}, "notes": ["In a magnet one shift for all transitions is crude, and those within an ion's own shell, which colour many such crystals, are missing. With Np, spin–orbit coupling could lower the edge by anything from almost nothing to about 1.2 eV, and no value from this spectrum is corrected for that. If p, d or f levels of Np form a band edge, spin–orbit coupling mixes them, which can brighten a weak or forbidden transition, though not one that parity forbids, and can shrink the spread between polarisations. r²SCAN+rVV10 misplaces the f levels of Np, so the transitions from or to them are unreliable.", "Spin–orbit coupling, which is left out, splits a partly filled f shell, and may change the gap and this spectrum markedly.", "The onsets share the error of HSE06's gap. We have no test on such magnets, and in our tests on four magnetic dioxides of actinides HSE06 missed the measured gap by 0.3 eV on average.", "The remaining notes are on the crystal's structure and ground state.", "A partly filled 5f shell has several states in r²SCAN, and a calculation can end in one that is up to 0.1 eV per atom above the lowest, with another gap and another ranking of the magnetic orders.", "The ground state's moments on neptunium are the spins alone, without the orbital moments that spin–orbit coupling brings. The real moments on neptunium, and their order, may be quite different, or they may vanish.", "r²SCAN puts the filled 5f levels of neptunium too high and the empty ones too low, so the real gap may be much wider than r²SCAN's, as it was by 1.5 to 2 eV in our tests of three dioxides.", "With spin–orbit coupling a gap in r²SCAN+rVV10 is usually too narrow, so it needn't be nearer the real one than the gap without.", "r²SCAN+rVV10 can choose the wrong magnetic order, or give one to a crystal that really has none."], "caution": "Some of these results are doubtful; see the notes after them.", "values": {"refractive_index_at_long_wavelengths": 1.69, "electronic_permittivity": 2.87, "refractive_index_at_589_nm": 1.73, "birefringence_at_long_wavelengths": 0.0, "birefringence_at_589_nm": 0.002, "abbe_number": 24, "onset_of_direct_absorption_at_1_per_μm_eV": 3.3, "onset_above_band_gap_eV": 0.05, "onset_of_direct_absorption_at_10_per_μm_eV": 3.94, "direct_absorption_at_589_nm_per_μm": 0, "efficiency_of_an_ideal_solar_cell_0.5_μm_thick_by_direct_absorption_percent": 0.8}, "structure": {"cell": {"a": 7.36, "c": 15.76}, "sites": [["Cs", "2b", 0, 0, 0], ["Na", "2c", "1/3", "2/3", 0.25], ["Np", "2d", "2/3", "1/3", 0.25], ["Br", "12i", 0.0161, 0.3741, 0.6476]], "relaxed_in": "r²SCAN+rVV10", "starting_structure": "a calculated one from the Alexandria database"}, "ground_state": {"method": "r²SCAN+rVV10", "program": "dft", "energy_above_hull_meV_per_atom": 47, "magnetic_order": "ferromagnetic", "kind_of_order_is_decided_in_this_method": false}, "notes_on_the_results": {"notes": ["Every transition is moved up by 1.51 eV, which makes the least direct gap 3.25 eV, as in HSE06. That is also its band gap.", "The transition across r²SCAN+rVV10's least direct gap, at Γ, is forbidden or nearly so: its Kane energy 2|p|²/m is under 0.01 eV. The first transition at that point whose mean Kane energy is 1 eV or more lies 2.49 eV higher.", "Some polarisation reaches 1 per μm at 3.29 eV, but from 3.40 to 3.87 eV none does, and only at 3.88 eV do they all. By axis, it is first reached at 3.29 eV across c and 3.87 eV along c. In between, the strongest absorption falls back to 0.00 per μm, at 3.77 eV.", "Up to 10 eV, the mean ε₂, smoothed by 0.1 eV, has 6 peaks, of which the lowest in energy and the most prominent are 1.1 at 4.0 eV, 2.2 at 5.7 eV, 3.4 at 6.2 eV and 3.3 at 7.9 eV.", "A weaker band lies below the main absorption, and the onset at 1 per μm may be either's.", "The remaining notes are on the crystal's structure and ground state.", "The magnetic order is undecided, since the lowest states are too close to rank with confidence. The spins lie 7.4 Å or more apart and hardly couple, so they would be paramagnetic at all but the lowest temperatures.", "The gap depends on the order: in r²SCAN+rVV10 and on the same k-points, another state, with opposed spins and no net moment, has a gap that is 0.06 eV wider."]}, "run_times": {"this_property": ["HSE06 single point with band energies (18 atoms, 12 k-points, bands at 5 k-points, spin-polarised): 7.7 min on 16 vCPUs (Intel Xeon).", "HSE06 single point with band energies (18 atoms, 12 k-points, bands at 5 k-points, spin-polarised): 5.1 min on 32 vCPUs (Intel Xeon).", "PBEsol+U single point, 7 runs (18 atoms, 4 k-points, spin-polarised): 25 s to 5.8 min each on 4 vCPUs (Intel Xeon), summing to 26 min.", "PBEsol+U search for the lowest filling of the orbitals (18 atoms, 4 k-points, spin-polarised, light settings): 14 min on 4 vCPUs (Intel Xeon).", "r²SCAN+rVV10 single point with independent-particle optics, 2 runs (18 atoms, 75 k-points, spin-polarised): 76 s (1 k-point for the optics, 64 empty bands) and 21 min (147 empty bands, k·p interpolation between the k-points) on 16 vCPUs (Intel Xeon).", "Together these used 13 vCPU-hours."]}}